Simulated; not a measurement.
{"material": "amorphous Si₀.₆Al₀.₄O₁.₈ on Ge", "family": "amorphous insulators on silicon, germanium and other cubic channels", "design": {"channel": "Ge", "host": "Si", "guest": "Al", "share": 0.4, "nitrogen": 0}, "what": "one periodic stack of amorphous Si₀.₆Al₀.₄O₁.₈ and Ge(001), with two interfaces", "formula": "Al20Ge88O106Si30", "method": "A stack is periodic, with two abrupt interfaces on Ge(001), and has no native oxide, interlayer, hydrogen or fixed charge. The insulator has just enough extra anions to take the electrons of the faces' cut bonds. The insulator was melted and quenched between the faces by the learned potential PET-MAD, with every mass set to 25 u, under restraints that keep the channel whole, its back bonds free of anions, the anions apart and the film unpolarised. Then r²SCAN relaxed it for up to about eight steps at one k-point, with the channel's inner planes held, and lined up the two sides by the potentials at their atoms. The insulator's edges are medians over 6 cells of the glass alone, which PET-MAD quenched and r²SCAN relaxed. They are from PBE0 with 1/ε∞ of exact exchange, in one snapshot of PET-MAD's zero-point and 300 K vibrations. The channel's edges are HSE06's at r²SCAN's lattice, with the valence edge raised as spin–orbit coupling raises r²SCAN's. The code is our DFT code, but for the channel's lattice and spin–orbit shift and the glass's ε∞, which are VASP's.", "check_against_measurements": {"summary": "This method failed its check, against internal photoemission from one group on 12 channels and photoemission from seven groups on silicon. Between channels, a change in the insulator's conduction edge over the channel's valence edge was 0.68 eV off (root mean square), where 0.5 was allowed and predicting no change gives 0.70. A change of insulator was 0.69 eV off for electrons, against 0.64, and 0.87 for holes, against 0.92. Without silica, both were about twice as far off as predicting no change. Against internal photoemission, the conduction edges of insulators other than silica lay 0.5 eV too low on silicon, on average, and 0.5 eV too high on germanium. Barriers for holes were 0.7 eV too high on average, and Al₂O₃'s and HfO₂'s on silicon 0.9 to 2.3 eV too high. Nine of the alloy channels weren't compared, SiGe among them. The channel's gap, which the barrier for electrons subtracts, is unchecked, as are the density, the permittivity and the bonds.", "properties": {}}, "caveats": ["The potential feels no long-range field, and it sets where the ions near the interface end up, and so the interface's dipole. Melting eight pairs again in r²SCAN moved their mean barriers by up to 0.7 eV, and the standard errors leave that out.", "A stack has a gap if r²SCAN gives it over 0.3 eV at its one k-point. The others are averaged in, and the mean is unsound if they are the majority.", "By our own rule, a cell is partly crystallised if its cations' strongest Bragg peak is over half a perfect crystal's. Glassy ones have 0.15 to 0.4 of it, and some lie between.", "The hybrid's gaps of these glasses can miss those of real films by about 2 eV either way. Silica's is 9.9 eV against a measured 8.9 (Afanas'ev and Stesmans, 2000)."], "this_stack": {"electron_barrier_ev": 4.578, "hole_barrier_ev": 3.515, "r2scan_gap_at_one_k_point_ev": 0.088}, "mean_of_all_stacks": {"electron_barrier_ev": 4.495, "hole_barrier_ev": 3.595, "percent_with_a_gap": 70.0}, "partly_crystallised": false, "strongest_bragg_peak_of_the_cations": 0.141, "mean_atom_of_the_channel_faces": {"bonds_to_insulator_anions": 2.0, "bonds_to_insulator_cations": 0.125, "bonds_along_the_face": 0.125, "share_with_under_four_bonds": 0.0}, "largest_force_left_ev_angstrom": 0.62, "quench_ps": 13.8, "structure_from_learned_potential": {"lattice_angstrom": [[11.361, 0.0, 0.0], [0.0, 11.361, 0.0], [0.0, 0.0, 31.875]], "sites_fractional": [["Ge", 0.9834, 0.985, 0.4545], ["Ge", 0.2716, 0.2924, 0.447], ["Ge", 0.0299, 0.5459, 0.4495], ["Ge", 0.2432, 0.7503, 0.4335], ["Ge", 0.4524, 0.961, 0.4501], ["Ge", 0.7632, 0.2767, 0.4429], ["Ge", 0.4875, 0.4863, 0.4323], ["Ge", 0.7711, 0.7565, 0.4565], ["Ge", 0.1195, 0.3855, 0.404], ["Ge", 0.3657, 0.1251, 0.4066], ["Ge", 0.1113, 0.8846, 0.3996], ["Ge", 0.377, 0.6305, 0.3934], ["Ge", 0.6278, 0.3712, 0.3942], ["Ge", 0.869, 0.1184, 0.4061], ["Ge", 0.6236, 0.8708, 0.4093], ["Ge", 0.8756, 0.6278, 0.4029], ["Ge", 0.9989, 0.247, 0.3604], ["Ge", 0.2477, 0.0047, 0.3579], ["Ge", 0.9947, 0.7514, 0.3562], ["Ge", 0.2454, 0.4997, 0.3554], ["Ge", 0.4955, 0.2405, 0.3571], ["Ge", 0.744, 0.9971, 0.36], ["Ge", 0.5106, 0.7554, 0.3563], ["Ge", 0.7537, 0.504, 0.3559], ["Ge", 0.125, 0.125, 0.3119], ["Ge", 0.375, 0.375, 0.3119], ["Ge", 0.125, 0.625, 0.3119], ["Ge", 0.375, 0.875, 0.3119], ["Ge", 0.625, 0.125, 0.3119], ["Ge", 0.875, 0.375, 0.3119], ["Ge", 0.625, 0.625, 0.3119], ["Ge", 0.875, 0.875, 0.3119], ["Ge", 0.0, 0.0, 0.2673], ["Ge", 0.25, 0.25, 0.2673], ["Ge", 0.0, 0.5, 0.2673], ["Ge", 0.25, 0.75, 0.2673], ["Ge", 0.5, 0.0, 0.2673], ["Ge", 0.75, 0.25, 0.2673], ["Ge", 0.5, 0.5, 0.2673], ["Ge", 0.75, 0.75, 0.2673], ["Ge", 0.125, 0.375, 0.2228], ["Ge", 0.375, 0.125, 0.2228], ["Ge", 0.125, 0.875, 0.2228], ["Ge", 0.375, 0.625, 0.2228], ["Ge", 0.625, 0.375, 0.2228], ["Ge", 0.875, 0.125, 0.2228], ["Ge", 0.625, 0.875, 0.2228], ["Ge", 0.875, 0.625, 0.2228], ["Ge", 0.0, 0.25, 0.1782], ["Ge", 0.25, 0.0, 0.1782], ["Ge", 0.0, 0.75, 0.1782], ["Ge", 0.25, 0.5, 0.1782], ["Ge", 0.5, 0.25, 0.1782], ["Ge", 0.75, 0.0, 0.1782], ["Ge", 0.5, 0.75, 0.1782], ["Ge", 0.75, 0.5, 0.1782], ["Ge", 0.125, 0.125, 0.1337], ["Ge", 0.375, 0.375, 0.1337], ["Ge", 0.125, 0.625, 0.1337], ["Ge", 0.375, 0.875, 0.1337], ["Ge", 0.625, 0.125, 0.1337], ["Ge", 0.875, 0.375, 0.1337], ["Ge", 0.625, 0.625, 0.1337], ["Ge", 0.875, 0.875, 0.1337], ["Ge", 0.0013, 0.9956, 0.0878], ["Ge", 0.2553, 0.2503, 0.0892], ["Ge", 0.0071, 0.4924, 0.0894], ["Ge", 0.2592, 0.7476, 0.0901], ["Ge", 0.505, 0.9942, 0.0885], ["Ge", 0.7583, 0.2425, 0.0876], ["Ge", 0.5004, 0.4995, 0.0869], ["Ge", 0.7572, 0.7485, 0.09], ["Ge", 0.1417, 0.3809, 0.0428], ["Ge", 0.3767, 0.1202, 0.0467], ["Ge", 0.1336, 0.8682, 0.0472], ["Ge", 0.3869, 0.6394, 0.0407], ["Ge", 0.632, 0.3703, 0.0459], ["Ge", 0.8881, 0.1217, 0.0399], ["Ge", 0.6421, 0.8764, 0.0451], ["Ge", 0.8937, 0.63, 0.0478], ["Ge", 0.0489, 0.2239, 0.0007], ["Ge", 0.2451, 0.0037, 0.0025], ["Ge", 0.0541, 0.7111, 0.003], ["Ge", 0.223, 0.5525, 0.0], ["Ge", 0.5173, 0.228, 0.0039], ["Ge", 0.7403, 0.0145, 0.9954], ["Ge", 0.5526, 0.7363, 0.9959], ["Ge", 0.753, 0.5156, 0.0095], ["O", 0.2319, 0.0762, 0.6297], ["O", 0.8463, 0.4526, 0.7829], ["O", 0.1297, 0.7992, 0.5096], ["O", 0.201, 0.0184, 0.5443], ["Al", 0.6897, 0.82, 0.9101], ["Al", 0.2075, 0.9379, 0.7363], ["Si", 0.3745, 0.1615, 0.7609], ["O", 0.3336, 0.3602, 0.6561], ["Al", 0.0712, 0.0195, 0.8776], ["O", 0.7591, 0.2738, 0.6469], ["O", 0.8622, 0.389, 0.4656], ["O", 0.0877, 0.6182, 0.737], ["O", 0.6789, 0.3265, 0.9435], ["O", 0.6233, 0.1153, 0.0012], ["O", 0.2043, 0.7522, 0.6221], ["O", 0.5297, 0.5916, 0.5479], ["O", 0.6869, 0.5136, 0.9011], ["O", 0.9571, 0.9778, 0.5478], ["O", 0.077, 0.0314, 0.821], ["O", 0.0189, 0.7594, 0.6774], ["O", 0.8221, 0.7459, 0.9162], ["O", 0.4426, 0.0584, 0.5757], ["Si", 0.1228, 0.8334, 0.6519], ["Si", 0.1164, 0.6344, 0.8509], ["O", 0.3515, 0.5895, 0.6014], ["O", 0.0141, 0.3009, 0.9557], ["Si", 0.6705, 0.9375, 0.611], ["O", 0.0481, 0.0897, 0.4894], ["O", 0.195, 0.4113, 0.7218], ["Al", 0.7424, 0.7601, 0.7373], ["O", 0.1198, 0.3993, 0.5612], ["O", 0.9593, 0.086, 0.673], ["Si", 0.5733, 0.2595, 0.9171], ["O", 0.3599, 0.0187, 0.7453], ["O", 0.0135, 0.7914, 0.9594], ["O", 0.2206, 0.559, 0.874], ["O", 0.5351, 0.2457, 0.6587], ["O", 0.9072, 0.3017, 0.7111], ["O", 0.9134, 0.8341, 0.4786], ["Si", 0.3073, 0.8783, 0.9154], ["O", 0.5746, 0.7735, 0.9449], ["Si", 0.3063, 0.6644, 0.6408], ["O", 0.5288, 0.8557, 0.7273], ["Si", 0.7739, 0.4189, 0.924], ["O", 0.5724, 0.569, 0.4674], ["O", 0.7993, 0.8791, 0.7117], ["O", 0.2977, 0.2499, 0.5695], ["O", 0.6668, 0.0775, 0.623], ["O", 0.5897, 0.8692, 0.6426], ["O", 0.6609, 0.7177, 0.781], ["O", 0.309, 0.8251, 0.762], ["Si", 0.6807, 0.6625, 0.8261], ["O", 0.8536, 0.1461, 0.9348], ["O", 0.5342, 0.3499, 0.8791], ["Al", 0.6553, 0.1466, 0.7608], ["O", 0.1476, 0.1125, 0.9826], ["O", 0.4675, 0.2553, 0.9527], ["O", 0.5443, 0.478, 0.6677], ["Al", 0.3023, 0.1062, 0.5845], ["O", 0.6993, 0.1188, 0.7041], ["O", 0.9604, 0.9255, 0.8954], ["O", 0.6202, 0.9165, 0.5633], ["O", 0.9091, 0.0764, 0.7488], ["O", 0.488, 0.4029, 0.5958], ["O", 0.2862, 0.1839, 0.7995], ["Si", 0.6325, 0.5868, 0.5132], ["Al", 0.6906, 0.4232, 0.786], ["O", 0.3001, 0.5933, 0.7596], ["O", 0.8685, 0.896, 0.8084], ["Al", 0.7554, 0.0669, 0.9009], ["O", 0.0473, 0.165, 0.5813], ["O", 0.1831, 0.7264, 0.8193], ["O", 0.0605, 0.8541, 0.7521], ["Al", 0.1376, 0.1546, 0.7941], ["Si", 0.6602, 0.1779, 0.6575], ["O", 0.1324, 0.0719, 0.7448], ["O", 0.7109, 0.2608, 0.4952], ["O", 0.3315, 0.2294, 0.7199], ["Si", 0.798, 0.3683, 0.5134], ["O", 0.1979, 0.9467, 0.896], ["Si", 0.2084, 0.5518, 0.7231], ["Al", 0.911, 0.5872, 0.7965], ["Si", 0.0615, 0.068, 0.5415], ["O", 0.4015, 0.3756, 0.4557], ["O", 0.8344, 0.4842, 0.964], ["O", 0.9777, 0.6117, 0.497], ["O", 0.823, 0.0999, 0.8509], ["O", 0.2044, 0.8954, 0.6855], ["O", 0.5081, 0.001, 0.4984], ["O", 0.7103, 0.7076, 0.5047], ["Al", 0.2556, 0.8791, 0.5229], ["O", 0.485, 0.9218, 0.8068], ["O", 0.0471, 0.1718, 0.8875], ["O", 0.7012, 0.9319, 0.8692], ["Si", 0.4899, 0.9533, 0.5478], ["Al", 0.9805, 0.9677, 0.7819], ["O", 0.8041, 0.8976, 0.615], ["O", 0.5105, 0.1857, 0.7675], ["O", 0.6273, 0.4768, 0.7421], ["Si", 0.8569, 0.3605, 0.6667], ["Si", 0.6537, 0.5237, 0.696], ["O", 0.8735, 0.3523, 0.8961], ["O", 0.9593, 0.3728, 0.6328], ["Si", 0.2451, 0.3058, 0.6916], ["O", 0.6133, 0.5185, 0.8273], ["O", 0.0317, 0.2541, 0.7741], ["Si", 0.5628, 0.489, 0.8771], ["O", 0.6895, 0.0221, 0.7875], ["Al", 0.9315, 0.8809, 0.5887], ["O", 0.1275, 0.2296, 0.6788], ["Al", 0.8889, 0.3091, 0.7672], ["Si", 0.3156, 0.5959, 0.9093], ["Si", 0.4275, 0.5107, 0.5699], ["O", 0.7836, 0.4803, 0.6795], ["O", 0.2083, 0.2891, 0.4964], ["O", 0.04, 0.5529, 0.821], ["O", 0.32, 0.8671, 0.4672], ["O", 0.7352, 0.2726, 0.7785], ["Si", 0.4394, 0.9036, 0.761], ["O", 0.1717, 0.6198, 0.4506], ["Si", 0.9541, 0.7923, 0.9115], ["Al", 0.5418, 0.7788, 0.6803], ["O", 0.426, 0.8912, 0.8895], ["Al", 0.0846, 0.0946, 0.6375], ["O", 0.8825, 0.3288, 0.5493], ["O", 0.657, 0.671, 0.6969], ["O", 0.2935, 0.7324, 0.922], ["O", 0.4495, 0.5606, 0.8941], ["Al", 0.0014, 0.3264, 0.5828], ["O", 0.7331, 0.9564, 0.9451], ["O", 0.6169, 0.1379, 0.9007], ["O", 0.337, 0.4576, 0.5355], ["Al", 0.8363, 0.0223, 0.7031], ["O", 0.6232, 0.597, 0.0009], ["O", 0.4122, 0.7203, 0.6655], ["O", 0.0506, 0.9263, 0.6223], ["O", 0.7216, 0.4827, 0.5259], ["Al", 0.0207, 0.1717, 0.7185], ["O", 0.3258, 0.9278, 0.9646], ["O", 0.9498, 0.7488, 0.5616], ["Si", 0.9485, 0.2361, 0.9151], ["Si", 0.2412, 0.3512, 0.5423], ["O", 0.815, 0.6374, 0.8343], ["O", 0.2871, 0.5159, 0.9513], ["Si", 0.7701, 0.9861, 0.8268], ["O", 0.8879, 0.6885, 0.7499], ["O", 0.389, 0.8515, 0.5463], ["Si", 0.0112, 0.7355, 0.7272], ["Si", 0.3007, 0.7032, 0.7922], ["O", 0.6126, 0.7333, 0.8632], ["O", 0.4113, 0.7021, 0.8223], ["Si", 0.9987, 0.745, 0.5153], ["Al", 0.4846, 0.8203, 0.8471], ["O", 0.0386, 0.7042, 0.8847], ["Si", 0.4738, 0.3696, 0.645], ["O", 0.2369, 0.588, 0.6758]]}, "structure_after_r2scan": {"lattice_angstrom": [[11.361, 0.0, 0.0], [0.0, 11.361, 0.0], [0.0, 0.0, 31.875]], "sites_fractional": [["Ge", 0.9793, 0.987, 0.4515], ["Ge", 0.2614, 0.2954, 0.4462], ["Ge", 0.0089, 0.5295, 0.4438], ["Ge", 0.2191, 0.7466, 0.4382], ["Ge", 0.4463, 0.9644, 0.4492], ["Ge", 0.7576, 0.2805, 0.44], ["Ge", 0.48, 0.4847, 0.4326], ["Ge", 0.7635, 0.7534, 0.4551], ["Ge", 0.116, 0.3816, 0.3999], ["Ge", 0.36, 0.1265, 0.4069], ["Ge", 0.1068, 0.8842, 0.3986], ["Ge", 0.3674, 0.6349, 0.3979], ["Ge", 0.619, 0.3732, 0.3927], ["Ge", 0.8625, 0.1198, 0.4045], ["Ge", 0.6165, 0.871, 0.409], ["Ge", 0.8631, 0.627, 0.4007], ["Ge", 0.9966, 0.2436, 0.3584], ["Ge", 0.2468, 0.0027, 0.3575], ["Ge", 0.991, 0.7485, 0.3561], ["Ge", 0.2472, 0.5009, 0.3556], ["Ge", 0.4912, 0.2378, 0.3565], ["Ge", 0.7406, 0.9943, 0.3592], ["Ge", 0.5051, 0.7503, 0.357], ["Ge", 0.749, 0.5006, 0.3543], ["Ge", 0.125, 0.125, 0.3119], ["Ge", 0.375, 0.375, 0.3119], ["Ge", 0.125, 0.625, 0.3119], ["Ge", 0.375, 0.875, 0.3119], ["Ge", 0.625, 0.125, 0.3119], ["Ge", 0.875, 0.375, 0.3119], ["Ge", 0.625, 0.625, 0.3119], ["Ge", 0.875, 0.875, 0.3119], ["Ge", 0.0, 0.0, 0.2673], ["Ge", 0.25, 0.25, 0.2673], ["Ge", 0.0, 0.5, 0.2673], ["Ge", 0.25, 0.75, 0.2673], ["Ge", 0.5, 0.0, 0.2673], ["Ge", 0.75, 0.25, 0.2673], ["Ge", 0.5, 0.5, 0.2673], ["Ge", 0.75, 0.75, 0.2673], ["Ge", 0.125, 0.375, 0.2228], ["Ge", 0.375, 0.125, 0.2228], ["Ge", 0.125, 0.875, 0.2228], ["Ge", 0.375, 0.625, 0.2228], ["Ge", 0.625, 0.375, 0.2228], ["Ge", 0.875, 0.125, 0.2228], ["Ge", 0.625, 0.875, 0.2228], ["Ge", 0.875, 0.625, 0.2228], ["Ge", 0.0, 0.25, 0.1782], ["Ge", 0.25, 0.0, 0.1782], ["Ge", 0.0, 0.75, 0.1782], ["Ge", 0.25, 0.5, 0.1782], ["Ge", 0.5, 0.25, 0.1782], ["Ge", 0.75, 0.0, 0.1782], ["Ge", 0.5, 0.75, 0.1782], ["Ge", 0.75, 0.5, 0.1782], ["Ge", 0.125, 0.125, 0.1337], ["Ge", 0.375, 0.375, 0.1337], ["Ge", 0.125, 0.625, 0.1337], ["Ge", 0.375, 0.875, 0.1337], ["Ge", 0.625, 0.125, 0.1337], ["Ge", 0.875, 0.375, 0.1337], ["Ge", 0.625, 0.625, 0.1337], ["Ge", 0.875, 0.875, 0.1337], ["Ge", 0.003, 0.9903, 0.0889], ["Ge", 0.2557, 0.248, 0.0895], ["Ge", 0.0073, 0.4906, 0.0899], ["Ge", 0.258, 0.7477, 0.0898], ["Ge", 0.5037, 0.994, 0.0898], ["Ge", 0.7541, 0.2429, 0.0885], ["Ge", 0.5005, 0.4988, 0.0872], ["Ge", 0.7582, 0.7448, 0.0902], ["Ge", 0.1406, 0.378, 0.0432], ["Ge", 0.3729, 0.1135, 0.0469], ["Ge", 0.1288, 0.8638, 0.0456], ["Ge", 0.3816, 0.6332, 0.041], ["Ge", 0.6274, 0.3674, 0.0454], ["Ge", 0.8849, 0.1173, 0.0441], ["Ge", 0.6315, 0.8679, 0.0468], ["Ge", 0.8916, 0.6242, 0.0476], ["Ge", 0.0444, 0.2189, 0.004], ["Ge", 0.2397, 0.0008, 0.0016], ["Ge", 0.047, 0.7056, 0.0023], ["Ge", 0.2165, 0.5497, 0.0004], ["Ge", 0.5134, 0.2213, 0.005], ["Ge", 0.7519, 0.035, 0.9848], ["Ge", 0.5426, 0.7292, 0.9951], ["Ge", 0.7489, 0.5119, 0.0094], ["O", 0.2203, 0.0758, 0.626], ["O", 0.8285, 0.4414, 0.7802], ["O", 0.1357, 0.782, 0.4986], ["O", 0.1883, 0.0045, 0.5421], ["Al", 0.6701, 0.8068, 0.9087], ["Al", 0.1916, 0.9241, 0.7347], ["Si", 0.3581, 0.1471, 0.7593], ["O", 0.317, 0.3391, 0.6527], ["Al", 0.0499, 0.0058, 0.8781], ["O", 0.7457, 0.2496, 0.6436], ["O", 0.8605, 0.3949, 0.4621], ["O", 0.0722, 0.6032, 0.7332], ["O", 0.6578, 0.3174, 0.9438], ["O", 0.6254, 0.112, 0.0029], ["O", 0.1918, 0.7392, 0.6221], ["O", 0.5281, 0.5805, 0.5479], ["O", 0.6677, 0.502, 0.8996], ["O", 0.9463, 0.97, 0.543], ["O", 0.058, 0.0242, 0.8216], ["O", 0.0046, 0.7505, 0.6757], ["O", 0.803, 0.733, 0.9152], ["O", 0.4317, 0.0436, 0.5762], ["Si", 0.108, 0.8234, 0.65], ["Si", 0.0993, 0.6242, 0.8487], ["O", 0.3512, 0.5852, 0.6016], ["O", 0.9829, 0.2848, 0.96], ["Si", 0.6622, 0.9109, 0.608], ["O", 0.0423, 0.0897, 0.4876], ["O", 0.1776, 0.3937, 0.7192], ["Al", 0.7268, 0.7446, 0.735], ["O", 0.1231, 0.3888, 0.5679], ["O", 0.9448, 0.0676, 0.6716], ["Si", 0.5502, 0.2524, 0.9175], ["O", 0.3416, 0.0045, 0.744], ["O", 0.9987, 0.7761, 0.9576], ["O", 0.2021, 0.551, 0.8734], ["O", 0.521, 0.2271, 0.6555], ["O", 0.8887, 0.2844, 0.709], ["O", 0.9122, 0.8238, 0.4736], ["Si", 0.2904, 0.8695, 0.9141], ["O", 0.554, 0.76, 0.9431], ["Si", 0.2937, 0.6521, 0.641], ["O", 0.5163, 0.8509, 0.7229], ["Si", 0.7526, 0.4093, 0.9241], ["O", 0.575, 0.5557, 0.4677], ["O", 0.7796, 0.8635, 0.7083], ["O", 0.2932, 0.2301, 0.5557], ["O", 0.653, 0.0458, 0.6263], ["O", 0.5824, 0.8261, 0.6348], ["O", 0.6443, 0.7066, 0.7791], ["O", 0.2951, 0.8076, 0.7576], ["Si", 0.6625, 0.6498, 0.8241], ["O", 0.8184, 0.1291, 0.9382], ["O", 0.5114, 0.342, 0.8794], ["Al", 0.6394, 0.133, 0.7598], ["O", 0.1387, 0.1089, 0.9828], ["O", 0.4509, 0.2449, 0.955], ["O", 0.5223, 0.4608, 0.6676], ["Al", 0.2925, 0.0978, 0.581], ["O", 0.6842, 0.106, 0.7039], ["O", 0.9391, 0.9137, 0.8961], ["O", 0.6129, 0.9078, 0.5597], ["O", 0.8926, 0.06, 0.7473], ["O", 0.4755, 0.389, 0.5944], ["O", 0.2691, 0.1721, 0.7975], ["Si", 0.6316, 0.5815, 0.5134], ["Al", 0.6735, 0.409, 0.7849], ["O", 0.2832, 0.5758, 0.7572], ["O", 0.8564, 0.8857, 0.8075], ["Al", 0.7225, 0.052, 0.898], ["O", 0.0357, 0.1549, 0.5792], ["O", 0.1675, 0.7129, 0.8162], ["O", 0.0471, 0.8393, 0.751], ["Al", 0.1205, 0.1431, 0.793], ["Si", 0.6451, 0.157, 0.6564], ["O", 0.1131, 0.0556, 0.7453], ["O", 0.7112, 0.2671, 0.4928], ["O", 0.3163, 0.2135, 0.7178], ["Si", 0.8014, 0.3708, 0.511], ["O", 0.1789, 0.9367, 0.8954], ["Si", 0.1924, 0.5343, 0.7204], ["Al", 0.8937, 0.575, 0.7948], ["Si", 0.0511, 0.0609, 0.5394], ["O", 0.396, 0.3706, 0.4547], ["O", 0.8186, 0.478, 0.9616], ["O", 0.9723, 0.5999, 0.4924], ["O", 0.7993, 0.0877, 0.8508], ["O", 0.1836, 0.8964, 0.6826], ["O", 0.4996, 0.0043, 0.4978], ["O", 0.704, 0.7051, 0.5034], ["Al", 0.2523, 0.8762, 0.5183], ["O", 0.4687, 0.9051, 0.8035], ["O", 0.0185, 0.1531, 0.8925], ["O", 0.6811, 0.9172, 0.8664], ["Si", 0.4823, 0.9459, 0.5459], ["Al", 0.9687, 0.9559, 0.7807], ["O", 0.7969, 0.8739, 0.6084], ["O", 0.4942, 0.1712, 0.766], ["O", 0.6075, 0.46, 0.7413], ["Si", 0.8376, 0.3415, 0.6646], ["Si", 0.6334, 0.5061, 0.6951], ["O", 0.8488, 0.3324, 0.8976], ["O", 0.9412, 0.3587, 0.6314], ["Si", 0.2289, 0.2883, 0.6893], ["O", 0.5957, 0.5059, 0.8258], ["O", 0.0135, 0.2409, 0.7726], ["Si", 0.5429, 0.4804, 0.8757], ["O", 0.6735, 0.0068, 0.7854], ["Al", 0.9265, 0.869, 0.5832], ["O", 0.1107, 0.2109, 0.6778], ["Al", 0.872, 0.2981, 0.7649], ["Si", 0.2975, 0.5883, 0.9086], ["Si", 0.4225, 0.503, 0.5698], ["O", 0.7604, 0.4586, 0.6773], ["O", 0.1832, 0.3169, 0.4925], ["O", 0.0229, 0.5408, 0.8192], ["O", 0.31, 0.8816, 0.4635], ["O", 0.7196, 0.2591, 0.7774], ["Si", 0.424, 0.8889, 0.7575], ["O", 0.1518, 0.6051, 0.4402], ["Si", 0.9355, 0.7788, 0.9106], ["Al", 0.5278, 0.7628, 0.6782], ["O", 0.4056, 0.8781, 0.8859], ["Al", 0.0734, 0.081, 0.637], ["O", 0.8921, 0.3256, 0.5438], ["O", 0.6393, 0.6531, 0.6962], ["O", 0.2748, 0.7244, 0.9218], ["O", 0.4309, 0.5539, 0.8924], ["Al", 0.9965, 0.3166, 0.5828], ["O", 0.7059, 0.9441, 0.9427], ["O", 0.5906, 0.1304, 0.8999], ["O", 0.3303, 0.4547, 0.5351], ["Al", 0.8196, 0.0066, 0.702], ["O", 0.6209, 0.5951, 0.0008], ["O", 0.3904, 0.7126, 0.669], ["O", 0.0408, 0.9154, 0.6184], ["O", 0.7288, 0.4847, 0.5261], ["Al", 0.0027, 0.1548, 0.7173], ["O", 0.3142, 0.9235, 0.9622], ["O", 0.9639, 0.7424, 0.5557], ["Si", 0.9223, 0.2206, 0.9193], ["Si", 0.2333, 0.3483, 0.5404], ["O", 0.7967, 0.6242, 0.8323], ["O", 0.2731, 0.5093, 0.9508], ["Si", 0.7544, 0.973, 0.8246], ["O", 0.8728, 0.6758, 0.7479], ["O", 0.3839, 0.8419, 0.5412], ["Si", 0.9968, 0.7219, 0.7254], ["Si", 0.285, 0.6875, 0.789], ["O", 0.5941, 0.7198, 0.8613], ["O", 0.3953, 0.6864, 0.8192], ["Si", 0.9984, 0.7329, 0.5082], ["Al", 0.466, 0.8056, 0.8442], ["O", 0.0193, 0.6957, 0.8815], ["Si", 0.4581, 0.3518, 0.6433], ["O", 0.224, 0.5662, 0.6729]]}, "definitions": "The barrier for holes is the channel's valence edge less the insulator's, and that for electrons is the insulator's conduction edge less the channel's. By our own rule, the glass's valence edge passes over one filled level for every 20 anions, which in oxides usually puts it 0.2 to 0.7 eV under the highest, and with nitrogen can put it further. Its conduction edge passes over up to as many empty levels that are spread over fewer than ten atoms.", "run_times": ["r²SCAN and HSE06 on the channel's crystal in our DFT code (8 atoms): 44 s on 16 vCPUs (Intel Xeon).", "melt, quench and vibrations of the glass with PET-MAD, 6 runs (112 atoms): 2,626 to 3,510 s each on 4 vCPUs (AMD EPYC).", "r²SCAN relaxation of the glass in our DFT code, 6 runs (112 atoms): 91 to 248 s each on 16 vCPUs (AMD EPYC, Intel Xeon).", "levels of the glass in our DFT code, once with HSE06 and twice with dielectric-dependent PBE0, 6 runs (112 atoms): 170 to 353 s each on 16 vCPUs (AMD EPYC, Intel Xeon).", "melt and quench of the insulator on the channel with PET-MAD, 10 runs (244 atoms): 674 to 1,602 s each on 16 vCPUs (AMD EPYC, Intel Xeon).", "r²SCAN relaxation of the stack in our DFT code, 10 runs (244 atoms): 196 to 440 s each on 16 vCPUs (AMD EPYC, Intel Xeon)."]}